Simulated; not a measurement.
{"film": "amorphous InGaZnO₄ (cooled at 270 K/ps)", "defect": "one N in place of an O", "series": "N atoms in place of O in amorphous InGaZnO₄ (cooled at 270 K/ps), from site to site", "method": "Plane-wave PAW DFT in our DFT code, at the one k-point (¼, ¼, ¼) and at the film's own fixed lattice. r²SCAN found the structures, with the middle of a smooth cutoff at 330 eV in the searches and then at 540 eV. HSE06, DD-PBE0 and HISS are single points at those structures, at 510 eV. DD-PBE0 has 1/ε∞ = 0.279 of exact exchange, by the film's calculated ε∞, and HISS is a double range-separated hybrid. An even number of electrons was relaxed without spin, and then tested for a lower magnetic state in r²SCAN, but not in the hybrids. \"HSE06, relaxed\" is no single point, but has each structure converged again in HSE06. At each charge DFT relaxed starting structures about the site. Where a first round of those gave a form of the wanted sort, with an even number of electrons, a learned potential proposed more. The lowest form of that sort was taken, which needn't be the lowest in the cell. Where hops were searched, it then settled, step by step, into any lower minimum that it reaches with its charge kept, either over less than 0.2 eV or, if that minimum is no hop away, by a way no higher than its lowest hop. The film wasn't annealed about it. At −1 it's the ion N³⁻ at the chosen O's site, or within 2.5 Å of it. At 0 that N has one hole, and at +1 it's bonded to a neighbouring O, wherever the two then lie. A lone N with two holes, or one that is bonded to several O, wasn't searched. A single hole counts as trapped if two atoms have at least 0.45 of its spin in r²SCAN, by Hirshfeld's moments. r²SCAN tends to spread a hole, and to distort the film too little about it. It may find none where a hybrid would, and the hybrids' single points may bind one too weakly. That, or a missed form, would make the correlation energy U too low. A formation energy has the Fermi level at the same method's conduction edge, counts N from ½N₂ and O from ½O₂ at rest, and has Kumagai and Oba's correction for a charge's images. A level (q/q′) is the Fermi level at which those charges' lowest forms tie. Unless they say otherwise, levels are counted from the same method's conduction edge in the perfect cell, with its atoms at rest, so a positive one is in the band. The valence edge is that cell's highest filled level, and a level under it means that the holes would rather be in the band. Two charges' forms may lie at different places, and what is calculated from both then includes the energy of that move. The edges are from a 2×2×2 mesh through Γ. Electrons that spread over more than a quarter of the atoms are the band's, and give no value. Atoms' charges and spins, lengths and harmonic wavenumbers are r²SCAN's, the last with all but the defect's own atoms held. A free energy adds the ideal gases, those atoms' modes and an O₂'s spin states, less the chosen O's three modes for each O of the film that those atoms include or replace, and no other change in the film's vibrations or edges. To see whether the glass itself had relaxed, each of r²SCAN's forms was undone and relaxed, which can miss a gain. A form one hop away wasn't, and may include one. It's the end of a hop that was recorded, and others may end lower. In, Ga and Zn count as bonded to O, F or N within 2.65, 2.35 and 2.5 Å, and to Cl within 0.35 more. Two anions are bonded within 2.1 Å, or 2.3 with Cl. A metal's count of O leaves out an added O₂. Its bond to O is broken or made if it passes that length by 0.15 Å on both sides. Coordinates are in Å from the middle of the defect's anions, or from the O that has most of a lone hole, as are a form's distances to the chosen site and to other forms. The film's change leaves out any atom that is added or taken out, with its bonds.", "film's_making": "The film is modelled by 8 cubic, periodic and stoichiometric cells of 168 atoms, with no surface and no hydrogen of their own. A learned potential cooled each from a melt, at 270 K/ps from 1,900 to 700 K, at no pressure. r²SCAN relaxed the cells to zero pressure, though a cube keeps a shear stress of about 1 GPa, and aged them: it put a vacancy (neutral, and +2) or a proton at each O, or a hydride beside each metal atom, relaxed, undid that and relaxed again, and kept any form that was over 0.04 eV lower with no O–O or metal–metal bond. A wider search can still find lower ones. A sputtered or ALD film isn't made so, and its structure may differ.", "known_errors": "At 30 sites of ten such defects in three compositions, r²SCAN's search was repeated with up to twice the starts and other random shakes. Of their 55 forms, 51 kept their energy within 0.05 eV. The other four differed by 0.3 to 0.5 eV (20 to 35% of r²SCAN's mean gap), two each way, so a search can miss a lower form. In cells four times as large, relaxed again in r²SCAN at the lower cutoff and with no new search, 55 formation energies moved by 0.13 eV, and 39 levels by 0.12 (root mean squares; both about 9% of that gap). Those of charged added O, of two holes and of two trapped electrons moved by up to 0.5. At the same structures, 16 r²SCAN levels differed in VASP by 0.04 eV, and 47 formation energies by 0.08 (root mean squares; 3 and 6% of that gap). From each method's conduction edge, 27 two-electron levels of added O, and of N, F or Cl in an O's place, lay on average 0.60 eV higher in r²SCAN than in the RPA with G₀W₀'s edge, and 0.42 higher in HSE06 (20 and 14% of G₀W₀'s gap). DD-PBE0's and HISS's differed from the RPA's by 2 and 4% of it (root mean squares).", "lab_check": "No energy or level of this defect in an amorphous film was compared with a measurement, so those and their trends with composition are unchecked. In crystals, the enthalpies of making Zn₃N₂, GaN and InN from their metals' oxides and N₂, with O₂ given off, were compared with measured ones, at 298 K and with r²SCAN's harmonic modes. HSE06's were 8% too low (0.39 eV for each N; a root mean square), which misses our bar of 0.2 eV, DD-PBE0's 8%, r²SCAN's 6% and HISS's 3%. HSE06's changes between metals were off by 22% of the measured changes, within our bar of 50%. In crystalline ZnO, the (0/−1) level's depth under the conduction edge was compared with a measured optical threshold. HSE06's was 45% too shallow (0.95 eV), which misses our bar of 0.3 eV, r²SCAN's 72%, DD-PBE0's 30% and HISS's 27%, though a threshold can overstate a level's depth. There HSE06 puts most of the neutral form's hole on N, as is observed. The level's change between oxides is unchecked. HSE06's gap of amorphous InGaZnO₄ is 21% under measured ones, and DD-PBE0's and HISS's are 8 to 9% over.", "cell": {"atoms": "In24 Ga24 Zn24 O96", "side_Å": 13.01, "film's_density_g/cm³": 5.75}, "site": "cell 3, site 167 (In2Zn2), an O that was chosen at random, apart from its cell's others", "that_O_in_the_perfect_film": {"its_metals_(and_how_many_O_each_has)": "Zn at 1.87 Å (4 O), Zn at 1.98 Å (5 O), In at 2.08 Å (6 O), In at 2.22 Å (6 O)", "Bader_charge_e": -1.28, "electron's_potential_energy_over_the_mean_at_O_eV": 0.01, "atoms_within_3.5_Å_of_it_xyz": "O 0.00 0.00 0.00; Zn 1.79 0.53 0.11; Zn -1.15 1.17 1.11; In -0.73 -1.91 0.37; In -0.85 0.46 -2.00; O -1.79 1.94 -0.72; O -2.22 -1.23 -1.16; O -2.32 -0.46 1.55; O 0.40 2.81 0.68; O 0.77 -0.56 -2.86; O 2.45 -0.05 1.87; O 0.49 2.16 -2.21; O 0.63 -2.90 -1.22; O 0.92 -2.73 1.44; O 3.10 -0.84 -0.57; Ga -0.25 3.32 -1.02"}, "cell's_gap_eV": {"r²SCAN": 1.24, "HSE06": 2.32, "DD-PBE0": 3.29, "HISS": 3.19, "HSE06, relaxed": 2.4}, "calculated_static_permittivity_in_the_correction": 12.3, "charges": [{"charge": "+1", "starting_structures": "33, of which 2 shared their charge with a band, or had no bond to hold it", "it_is": "N bonded to an O", "bonds": ["O–N at 1.515 Å"], "its_anions": [{"atom": "O", "its_metals_(and_how_many_O_each_has)": "Ga at 1.86 Å (4 O), In at 2.46 Å (5 O)", "Bader_charge_e": -0.9}, {"atom": "N", "its_metals_(and_how_many_O_each_has)": "Zn at 1.95 Å (3 O), Zn at 2.01 Å (4 O), In at 2.16 Å (5 O)", "Bader_charge_e": -0.84}], "from_the_chosen_site_Å": 1.75, "film's_change": {"furthest_move": "O by 0.95 Å", "move_over_0.5_Å": "7 O and 4 Zn", "bonds_broken": "4 Zn–O", "bonds_made": "5 Zn–O"}, "atoms_within_3.5_Å_xyz": "O 0.56 -0.17 0.48; N -0.56 0.17 -0.48; Zn 0.40 1.06 -1.93; Ga 0.73 0.90 2.00; Zn -2.05 1.42 0.03; In -1.71 -1.59 -0.98; O 1.91 -0.43 -1.97; In 2.51 -1.45 -0.30; O -0.60 -3.24 0.15; O -0.67 3.18 -0.60; O 1.08 2.70 1.60; O -0.64 0.71 3.19; O 1.86 -2.51 1.41; O -3.43 -0.07 0.21", "its_own_atoms'_wavenumbers_cm⁻¹": [796, 589, 573, 477, 312, 227], "formation_energy_eV": {"r²SCAN": 5.14, "HSE06": 5.37, "DD-PBE0": 5.86, "HISS": 6.18, "HSE06, relaxed": 5.38}, "of_which_the_images'_correction_in_r²SCAN_eV": 0.11, "to_add_for_a_free_energy_eV": {"against": "1 bar of N₂ and 0.2 bar of O₂"}}, {"charge": "0", "starting_structures": "7, of which 1 shared their charge with a band, or had no bond to hold it", "its_anions": [{"atom": "N", "its_metals_(and_how_many_O_each_has)": "Zn at 1.87 Å (3 O), Zn at 1.94 Å (4 O), In at 2.09 Å (5 O), In at 2.37 Å (5 O)", "Bader_charge_e": -1.21, "spin": 0.61}], "atoms_with_at_least_0.1_of_the_hole's_spin": [{"atom": "N", "its_metals_(and_how_many_O_each_has)": "Zn at 1.87 Å (3 O), Zn at 1.94 Å (4 O), In at 2.09 Å (5 O), In at 2.37 Å (5 O)", "Bader_charge_e": -1.21, "spin": 0.61, "is_the_defect's_own_atom": true}], "from_the_chosen_site_Å": 0.19, "film's_change": {"furthest_move": "O by 1.01 Å", "move_over_0.5_Å": "1 O and 1 Zn", "bonds_broken": "1 In–O and 1 Zn–O", "bonds_made": "1 In–O and 1 Zn–O"}, "atoms_within_3.5_Å_xyz": "N 0.00 0.00 0.00; Zn 1.76 0.63 -0.12; Zn -1.13 1.19 1.05; In -0.85 -1.88 0.32; In -0.87 0.45 -2.15; O -1.81 1.91 -0.85; O -2.45 -0.44 1.41; O 2.38 -0.02 1.64; O -2.28 -1.18 -1.33; O 0.33 2.90 0.51; O 0.85 -2.74 1.30; O 0.82 -0.53 -3.04; O 0.43 2.12 -2.37; O 3.08 -0.79 -0.82; O 0.47 -3.00 -1.33", "formation_energy_eV": {"r²SCAN": 4.85, "HSE06": 4.98, "DD-PBE0": 4.98, "HISS": 5.03, "HSE06, relaxed": 4.97}}, {"charge": "−1", "starting_structures": "34", "it_is": "a nitride ion", "its_anions": [{"atom": "N", "its_metals_(and_how_many_O_each_has)": "Zn at 1.86 Å (3 O), Zn at 1.94 Å (4 O), In at 2.05 Å (5 O), In at 2.15 Å (5 O)", "Bader_charge_e": -1.51}], "from_the_chosen_site_Å": 0.08, "film's_change": {"furthest_move": "O by 1.01 Å", "move_over_0.5_Å": "2 O and 1 Zn", "bonds_broken": "1 In–O and 1 Zn–O", "bonds_made": "1 In–O and 1 Zn–O"}, "atoms_within_3.5_Å_xyz": "N 0.00 0.00 0.00; Zn 1.78 0.52 0.11; Zn -1.07 1.17 1.11; In -0.77 -1.84 0.46; In -0.80 0.43 -1.95; O -1.84 2.00 -0.79; O -2.33 -1.24 -1.19; O -2.44 -0.44 1.55; O 0.31 2.93 0.62; O 0.92 -0.52 -2.93; O 2.56 -0.02 1.84; O 0.40 2.19 -2.34; O 0.92 -2.76 1.46; O 0.54 -3.03 -1.20; O 3.17 -0.84 -0.65; In 2.09 -1.86 -2.08", "its_own_atoms'_wavenumbers_cm⁻¹": [735, 586, 513], "highest_filled_Kohn–Sham_level,_where_it's_over_the_valence_edge_and_lies_at_the_defect,_from_the_conduction_edge_eV": {"r²SCAN": -0.6, "HSE06": -1.54, "DD-PBE0": -2.48, "HISS": -2.29, "HSE06, relaxed": -1.65}, "formation_energy_eV": {"r²SCAN": 4.27, "HSE06": 3.99, "DD-PBE0": 3.57, "HISS": 3.7, "HSE06, relaxed": 3.95}, "of_which_the_images'_correction_in_r²SCAN_eV": 0.14, "to_add_for_a_free_energy_eV": {"against": "1 bar of N₂ and 0.2 bar of O₂", "100 °C": -0.05}}], "between_the_charges'_forms_in_r²SCAN_Å": {"+1 and 0": 1.6, "+1 and −1": 1.7, "0 and −1": 0.1}, "levels_from_the_conduction_edge_eV": {"(+1/−1)": {"r²SCAN": -0.43, "HSE06": -0.69, "DD-PBE0": -1.14, "HISS": -1.24, "HSE06, relaxed": -0.72}, "(+1/0)": {"r²SCAN": -0.29, "HSE06": -0.39, "DD-PBE0": -0.88, "HISS": -1.15, "HSE06, relaxed": -0.41}, "(0/−1)": {"r²SCAN": -0.57, "HSE06": -0.99, "DD-PBE0": -1.41, "HISS": -1.34, "HSE06, relaxed": -1.02}}, "those_levels_over_the_valence_edge_eV": {"(+1/−1)": {"r²SCAN": 0.81, "HSE06": 1.63, "DD-PBE0": 2.15, "HISS": 1.95, "HSE06, relaxed": 1.69}, "(+1/0)": {"r²SCAN": 0.95, "HSE06": 1.93, "DD-PBE0": 2.42, "HISS": 2.04, "HSE06, relaxed": 1.99}, "(0/−1)": {"r²SCAN": 0.67, "HSE06": 1.33, "DD-PBE0": 1.88, "HISS": 1.85, "HSE06, relaxed": 1.38}}, "correlation_energy_U,_the_second_electron's_level_less_the_first's_eV": {"r²SCAN": -0.29, "HSE06": -0.6, "DD-PBE0": -0.53, "HISS": -0.19, "HSE06, relaxed": -0.61}, "stablest_of_these_charges_at_the_conduction_edge,_before_any_hop": {"r²SCAN": "−1", "HSE06": "−1", "DD-PBE0": "−1", "HISS": "−1", "HSE06, relaxed": "−1"}, "those_methods_agree_on_it": true, "formation_energy_of_this_site's_bare_vacancy,_before_any_settling_elsewhere,_by_charge_eV": {"+2": {"r²SCAN": 4.05, "HSE06": 4.4, "DD-PBE0": 5.34, "HISS": 5.74, "HSE06, relaxed": 4.44}, "0": {"r²SCAN": 3.87, "HSE06": 3.7, "DD-PBE0": 3.78, "HISS": 4.26, "HSE06, relaxed": 3.69}}, "energy_of_filling_it_from_½N₂,_with_electrons_at_the_conduction_edge_eV": {"from charge 0 to −1": {"r²SCAN": 0.4, "HSE06": 0.29, "DD-PBE0": -0.21, "HISS": -0.57, "HSE06, relaxed": 0.26}, "from charge +2 to −1": {"r²SCAN": 0.23, "HSE06": -0.42, "DD-PBE0": -1.77, "HISS": -2.05, "HSE06, relaxed": -0.49}}, "notes": ["At charge +1, the film doesn't go back once the defect is undone, but in r²SCAN stays 0.10 eV over where it began."], "note_on_the_runs": "A run of rough relaxations has up to four, with the time of all and the steps of the longest.", "run_times": ["rough r²SCAN relaxations of a search, in our DFT code, 35 runs (168 atoms): 66 to 2,646 s each on 4 vCPUs (AMD EPYC, Intel Xeon).", "relaxations with a learned potential, and not DFT, 2 runs (168 atoms): 5 s each on one shared H100.", "r²SCAN relaxation and single point, in our DFT code, 7 runs (168 atoms): 244 to 602 s each on 8 vCPUs (AMD EPYC, Intel Xeon).", "single points in HSE06, DD-PBE0, HISS, with the search for lower states, in our DFT code, 3 runs (168 atoms): 50 to 112 s each on one H100.", "HSE06 relaxation and single point, in our DFT code, 3 runs (168 atoms): 24 to 60 s each on one H100.", "r²SCAN force constants by finite differences, in our DFT code, 3 runs (168 atoms): 282 to 361 s each on 8 vCPUs (AMD EPYC, Intel Xeon).", "the molecule N₂ in each method, with its modes, in our DFT code (2 atoms): 132 s on 8 vCPUs (AMD EPYC).", "the molecule O₂ in each method, in our DFT code (2 atoms): 69 s on one H200.", "rough r²SCAN relaxations of a search, in our DFT code (168 atoms): 48 s on 8 vCPUs (AMD EPYC).", "single points in HSE06, DD-PBE0, HISS, with the search for lower states, in our DFT code (168 atoms): 41 s on one H200.", "HSE06 relaxation and single point, in our DFT code (168 atoms): 22 s on one H200.", "single points in r²SCAN, HSE06, DD-PBE0, HISS, with the search for lower states, in our DFT code (168 atoms): 120 s on one H200.", "single points in HSE06, with the search for lower states, in our DFT code (168 atoms): 39 s on one H200."]}